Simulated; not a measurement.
{"formula": "CaPd4Si4", "space_group": "P4_2/nmc", "property": "electric field gradients and quadrupole couplings", "method": {"name": "r²SCAN", "program": "our DFT code", "known_error": "In our tests on 74 crystals, 83 quadrupole couplings of various elements lay typically 10% from the measured ones, and within 25% four times in five, though small ones can be far off."}, "notes": ["The gradients are for atoms at rest. Vzz is the tensor's principal value of largest size. A coupling is the size of eQVzz/h, for the isotope's tabulated quadrupole moment Q (Stone, IAEA, INDC(NDS)-0833, 2021).", "The gradient at Pd is what is left of large parts that cancel. In our repeats of gradients over 0.3 × 10²¹ V/m² that passed our other checks, our DFT code's and VASP's sizes differed by over a quarter at 3 of 36 sites of Pd and 12 of 55 of Pt."], "caution": "Some of these results are doubtful; see the notes after them.", "values": {"sites": {"Ca": {"Vzz_1e21_V_per_m2": -0.31, "asymmetry": 0.0, "Vzz_axis": "along c", "isotope": "43Ca", "quadrupole_coupling_size_MHz": 0.309, "highest_NQR_line_MHz": 0.066}, "Pd": {"Vzz_1e21_V_per_m2": 1.13, "asymmetry": 0.54, "isotope": "105Pd", "quadrupole_coupling_size_MHz": 18.0, "highest_NQR_line_MHz": 5.14}, "Si": {"Vzz_1e21_V_per_m2": -3.6, "asymmetry": 0.55}}}, "structure": {"origin_choice": 2, "cell": {"a": 5.976, "c": 8.306}, "sites": [["Ca", "2a", 0.75, 0.25, 0.75], ["Pd", "8g", 0.25, 0.0145, 0.6292], ["Si", "8g", 0.25, 0.0543, 0.9231]], "relaxed_in": "r²SCAN", "starting_structure": "a calculated one from the Alexandria database"}, "ground_state": {"method": "r²SCAN", "program": "our DFT code", "energy_above_hull_meV_per_atom": 94, "magnetic_order": "none"}, "notes_on_the_results": {"notes": ["At Pd and Si, a coarser mesh of k-points may change the gradient by up to a quarter, or by 0.04 × 10²¹ V/m² where it is small."]}, "run_times": {"this_property": ["Our DFT code, r²SCAN single point with electric field gradients (18 atoms, 640 k-points): 14 s on 16 vCPUs (Intel Xeon).", "Our DFT code, r²SCAN single point with electric field gradients (18 atoms, 294 k-points): 35 s on 4 vCPUs (Intel Xeon).", "Together these used 6.1 vCPU-minutes."]}}